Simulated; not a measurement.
{"series": "Capture at the levels of C_O–Cu_i in α-Al₂O₃", "what_changes": "the charge", "about": "These values are gathered from the members' own records, and the series may have further members that aren't given here. A pair of members is compared in the methods that have both. The methods disagree on it if two put it in opposite orders, each by more than any stated margin, and it's otherwise too close to tell if one is within that margin. Signs are counted likewise. A percentage is null where the mean size is within the margin. Agreement between methods doesn't show that they're right.", "quantities": [{"quantity": "the level above the valence band, in eV", "methods_and_checks": ["DFT, in supercells of 120 to 224 sites, with the screened hybrid HSE06, r²SCAN with 1/ε∞ of exact exchange (DD-r²SCAN), the middle-range hybrid HISS and plain r²SCAN. Each has its own band edges and its own curves, along the line between the two charges' minima. A small v is a vacancy. HSE06's levels passed their lab check, missing 55 measured ones, mostly in Si, Ge and GaN, by 0.13 eV on average (10% of the gap), while HISS's and r²SCAN's failed it. HSE06's differences within a host missed by 0.14 eV, nearly their own mean size, its only three in oxides were about 0.4 eV too shallow, and no gate oxide or silicon nitride was checked."], "members": [{"member": "(+2/+1)", "note": "Its own record has further notes.", "HSE06": 2.42, "DD-r²SCAN": 3.41, "HISS": 2.97, "r²SCAN": 1.89}, {"member": "(+1/0)", "note": "Its own record has further notes.", "HSE06": 3.58, "DD-r²SCAN": 4.82, "HISS": 4.28, "r²SCAN": 2.9}, {"member": "(0/-1)", "HSE06": 4.99, "DD-r²SCAN": 6.16, "HISS": 5.61, "r²SCAN": 4.36}], "agreement": {"margin": 0.03, "all methods": {"on_each_member's_sign": {"agree": 3, "disagree": 0}, "on_each_pair's_order": {"agree": 3, "disagree": 0}}, "DD-r²SCAN against HSE06": {"on_each_member's_sign": {"agree": 3, "disagree": 0}, "on_each_pair's_order": {"agree": 3, "disagree": 0}, "mean_difference": 1.13, "mean_absolute_difference_as_percent_of_the_mean_size": 30.9, "mean_absolute_difference_in_changes_between_members_as_percent_of_their_mean_size": 9.7}, "HISS against HSE06": {"on_each_member's_sign": {"agree": 3, "disagree": 0}, "on_each_pair's_order": {"agree": 3, "disagree": 0}, "mean_difference": 0.623, "mean_absolute_difference_as_percent_of_the_mean_size": 17.0, "mean_absolute_difference_in_changes_between_members_as_percent_of_their_mean_size": 5.8}, "r²SCAN against HSE06": {"on_each_member's_sign": {"agree": 3, "disagree": 0}, "on_each_pair's_order": {"agree": 3, "disagree": 0}, "mean_difference": -0.613, "mean_absolute_difference_as_percent_of_the_mean_size": 16.7, "mean_absolute_difference_in_changes_between_members_as_percent_of_their_mean_size": 5.8}}}, {"quantity": "the mean of the two charges' relaxation energies, in eV", "methods_and_checks": ["DFT, in supercells of 120 to 224 sites, with the screened hybrid HSE06, r²SCAN with 1/ε∞ of exact exchange (DD-r²SCAN), the middle-range hybrid HISS and plain r²SCAN. Each has its own band edges and its own curves, along the line between the two charges' minima. A small v is a vacancy. These missed their lab check: 20 in HSE06, mostly in GaN, were too large by 0.17 eV on average (53% of their mean), as an offset and not a factor, though changes within a host were good to 28%."], "members": [{"member": "(+2/+1)", "note": "Its own record has further notes.", "HSE06": 1.14, "DD-r²SCAN": 1.26, "HISS": 1.25, "r²SCAN": 1.06}, {"member": "(+1/0)", "note": "Its own record has further notes.", "HSE06": 1.25, "DD-r²SCAN": 1.34, "HISS": 1.32, "r²SCAN": 1.21}, {"member": "(0/-1)", "HSE06": 1.2, "DD-r²SCAN": 1.26, "HISS": 1.26, "r²SCAN": 1.22}], "agreement": {"margin": 0.03, "all methods": {"on_each_member's_sign": {"agree": 3, "disagree": 0}, "on_each_pair's_order": {"disagree": 0}}, "DD-r²SCAN against HSE06": {"on_each_member's_sign": {"agree": 3, "disagree": 0}, "on_each_pair's_order": {"disagree": 0}, "mean_difference": 0.09, "mean_absolute_difference_as_percent_of_the_mean_size": 7.5, "mean_absolute_difference_in_changes_between_members_as_percent_of_their_mean_size": 54.5}, "HISS against HSE06": {"on_each_member's_sign": {"agree": 3, "disagree": 0}, "on_each_pair's_order": {"disagree": 0}, "mean_difference": 0.08, "mean_absolute_difference_as_percent_of_the_mean_size": 6.7, "mean_absolute_difference_in_changes_between_members_as_percent_of_their_mean_size": 45.5}, "r²SCAN against HSE06": {"on_each_member's_sign": {"agree": 3, "disagree": 0}, "on_each_pair's_order": {"disagree": 0}, "mean_difference": -0.0333, "mean_absolute_difference_as_percent_of_the_mean_size": 3.9, "mean_absolute_difference_in_changes_between_members_as_percent_of_their_mean_size": 90.9}}}, {"quantity": "the classical barrier to capturing an electron, in eV, where the level is in the gap and the curves give one under 2.5", "methods_and_checks": ["DFT, in supercells of 120 to 224 sites, with the screened hybrid HSE06, r²SCAN with 1/ε∞ of exact exchange (DD-r²SCAN), the middle-range hybrid HISS and plain r²SCAN. Each has its own band edges and its own curves, along the line between the two charges' minima. A small v is a vacancy. These missed their lab check: half of 16 in HSE06 were 0.12 to 2.3 eV where the measured activation energy is under 0.09, so a high one doesn't show that the real capture is slow."], "members": [{"member": "(+2/+1)", "note": "Its own record has further notes. HSE06's is over 2.5."}, {"member": "(+1/0)", "note": "Its own record has further notes. HSE06's and r²SCAN's rest on an extended curve."}, {"member": "(0/-1)"}]}, {"quantity": "the classical barrier to capturing a hole, in eV, where the level is in the gap and the curves give one under 2.5", "methods_and_checks": ["DFT, in supercells of 120 to 224 sites, with the screened hybrid HSE06, r²SCAN with 1/ε∞ of exact exchange (DD-r²SCAN), the middle-range hybrid HISS and plain r²SCAN. Each has its own band edges and its own curves, along the line between the two charges' minima. A small v is a vacancy. These missed their lab check: half of 16 in HSE06 were 0.12 to 2.3 eV where the measured activation energy is under 0.09, so a high one doesn't show that the real capture is slow."], "members": [{"member": "(+2/+1)", "note": "Its own record has further notes."}, {"member": "(+1/0)", "note": "Its own record has further notes. HSE06's, DD-r²SCAN's, HISS's and r²SCAN's rest on an extended curve."}, {"member": "(0/-1)", "note": "HSE06's is over 2.5. r²SCAN's rests on an extended curve."}]}]}